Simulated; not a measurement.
{"formula": "Cs2RbLuF6", "space_group": "Fm-3m", "property": "relaxed structure and formation energy", "method": {"name": "r²SCAN", "program": "dft", "known_error": "On oxides and halides in our tests, it missed measured formation enthalpies by 0.07 eV per atom and volumes by 1% on average. Its competing phases and elements may have used any of our builds. Put on one zero, their energies agreed within 0.13 meV per atom in nine of ten, but about one magnetic run in fifty ended in another state."}, "notes": ["A learned potential took the relaxation's first steps, and DFT finished it. No distortion of lower symmetry was looked for, except any that an order of spins or orbitals brings, so the crystal may be unstable against one.", "The hull is built from a list of measured and predicted phases of these elements, in the same method. Most of those were relaxed by a learned potential and then loosely by DFT, which in a few left the potential's cell as it was.", "The formation energy is relative to bcc Cs, bcc Rb, hcp Lu (ferromagnetic in r²SCAN, unlike the real metal; the moments lower that metal by about 25 meV per Lu atom) and F₂ molecules.", "r²SCAN puts Lu's filled 4f levels above fluorine's 2p band, so a fluoride's gap can be too narrow in r²SCAN. In our tests two Lu fluorides' gaps lay 1.2 to 1.3 eV under those with Y in place of Lu, against 0.2 to 0.3 in HSE06.", "The gap of a halide in r²SCAN is typically 25 to 35% too narrow, by our tests."], "values": {"formation_energy_eV_per_atom": -3.557, "energy_above_hull_meV_per_atom": 7, "cohesive_energy_eV_per_atom": 4.73, "band_gap_eV": 5.96, "gap_is_direct": true, "least_direct_gap_eV": 5.96, "density_g_per_cm3": 4.84, "volume_Å3_per_atom": 21.94, "magnetic_order": "none", "dimensions_of_bonding": 3, "is_polar": false, "nearest_neighbours_Å": {"Lu–F": 2.13, "Rb–F": 2.66, "Cs–F": 3.4}, "neighbours": {"Cs": "12 F at 3.40 Å [CsF₁₂ cuboctahedron]", "Rb": "6 F at 2.66 Å [RbF₆ octahedron]", "Lu": "6 F at 2.13 Å [LuF₆ octahedron]", "F": "1 Lu at 2.13 Å, 1 Rb at 2.66 Å and 4 Cs at 3.40 Å"}, "lowest_mixture_of_other_formulas": [{"formula": "Cs3LuF6", "space_group": "C2/c", "share_of_atoms": 0.667, "formation_energy_eV_per_atom": -3.558, "structure_is_by_analogy": true}, {"formula": "Rb3LuF6", "space_group": "C2/c", "share_of_atoms": 0.333, "formation_energy_eV_per_atom": -3.549, "structure_is_by_analogy": true}], "energy_above_that_mixture_meV_per_atom": -1}, "structure": {"cell": {"a": 9.575}, "sites": [["Cs", "8c", 0.25, 0.25, 0.25], ["Rb", "4a", 0, 0, 0], ["Lu", "4b", 0.5, 0.5, 0.5], ["F", "24e", 0.278, 0, 0]], "relaxed_in": "r²SCAN", "before_relaxation": {"source": "a calculated one from the Open Quantum Materials Database", "space_group": "Fm-3m", "cell": {"a": 9.686}, "sites": [["Cs", "8c", 0.25, 0.25, 0.25], ["Rb", "4a", 0, 0, 0], ["Lu", "4b", 0.5, 0.5, 0.5], ["F", "24e", 0.2804, 0, 0]]}}, "notes_on_the_results": {"notes": ["The crystal lies 7 meV per atom above another structure of this formula, one from our own calculations in space group R-3. That structure has a formation energy of −3.564 eV per atom and 21.8 Å³ per atom, and is listed with 10 atoms in its primitive cell. On its own mesh of k-points, that structure's gap is 6.1 eV in r²SCAN.", "The relaxed crystal is itself among the listed phases, one built by analogy with a form of Cs₂RbYF₆.", "No moments survive from a start with parallel spins.", "The band gap is direct, at Γ."]}, "run_times": {"relaxation_and_ground_state": ["The learned potential PET-MAD, first guess at the structure, which DFT may not use (10 atoms): 12 s on 4 vCPUs (AMD EPYC).", "r²SCAN single point, 2 runs (10 atoms): 11 s (6×6×6 k-mesh) and 12 s (4×4×4 k-mesh, spin-polarised) on 4 vCPUs (Intel Xeon).", "r²SCAN relaxation (10 atoms, 4×4×4 k-mesh, 5 steps): 12 s on 4 vCPUs (Intel Xeon).", "r²SCAN single point with band energies, 2 runs (10 atoms, 4×4×4 k-mesh): 10 s (bands at 20 k-points) and 11 s (bands at 5 k-points) on 4 vCPUs (Intel Xeon).", "Together these used 4.5 vCPU-minutes."]}}